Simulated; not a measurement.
{"formula": "Ni5Rh6Cu", "space_group": "Immm", "property": "magnetocrystalline anisotropy and orbital moments", "method": {"name": "r²SCAN with spin–orbit coupling, in the projected form, by second variation, summed by tetrahedra, without the spins' canting", "program": "dft", "known_error": "On 20 ferromagnetic metals in our tests, given their measured structures and orders, it had the measured easy direction for 16 and the anisotropy constant within a factor of two for 10, but another order can reverse its sign. r²SCAN has no unique form for spins that can tilt. On 60 random magnets with small cells, in the DFT code but with smearing, older PAW data and coarser k-meshes, the spin–orbit part in its multicollinear form, which we trust less, differed from the projected form's by a median of 21%, and had the other sign for 6."}, "notes": ["The anisotropy field is 2K/M, the magnetic hardness is √(K/μ₀M²), and the bound on the energy product is for a coercivity as large as that field.", "The anisotropy is for 0 K, and includes the dipolar energy. We haven't tested the orbital moments against measurements.", "An element's sites are numbered as they come in the structure.", "The remaining notes are on the crystal's structure and ground state.", "r²SCAN can give a metal moments that are too large, or that the real one lacks, and can choose the wrong order."], "caution": "The crystal's structure or ground state is in some doubt; see the notes after the results.", "values": {"anisotropy_constant_MJ_per_m3": 3.38, "anisotropy_energy_meV_per_magnetic_atom": 0.29, "easy_axis": "b", "direction_is_clear_of_the_k_point_error": true, "anisotropy_field_T": 11, "magnetic_hardness_parameter": 2.67, "bound_on_the_energy_product_kJ_per_m3": 118, "spin_magnetisation_T": 0.77, "orbital_moments_μB": {"spins along b": {"Ni1": 0.059, "Ni2": 0.068, "Ni3": 0.076, "Rh1": 0.073, "Rh2": 0.07, "Cu": 0.005}, "spins along c": {"Ni1": 0.055, "Ni2": 0.052, "Ni3": 0.056, "Rh1": 0.082, "Rh2": 0.076, "Cu": 0.003}}}, "structure": {"cell": {"a": 3.709, "b": 7.27, "c": 11.148}, "sites": [["Ni", "2a", 0, 0, 0], ["Ni", "4i", 0, 0, 0.3283], ["Ni", "4j", 0.5, 0, 0.1684], ["Rh", "4h", 0, 0.2521, 0.5], ["Rh", "8l", 0, 0.2493, 0.1667], ["Cu", "2d", 0.5, 0, 0.5]], "relaxed_in": "r²SCAN", "starting_structure": "a calculated one from the Alexandria database"}, "ground_state": {"method": "r²SCAN", "program": "dft", "energy_above_hull_meV_per_atom": 56, "magnetic_order": "ferromagnetic"}, "notes_on_the_results": {"notes": ["Spin–orbit coupling is added to the collinear state by second variation. In r²SCAN the spin moments within atomic spheres are Ni1 0.98, Ni2 0.96, Ni3 1.02, Rh1 0.88, Rh2 0.91, Cu 0.12 μB. The magnetic atoms are taken to be those of Ni1, Ni2, Ni3, Rh1 and Rh2.", "The easiest direction is b. Spins along c cost 0.288 meV per magnetic atom more, and along a, the hardest, 0.293. The barrier between the first two is K = 3.38 MJ/m³, to within about 0.08 from the k-points and how they are summed.", "In meV per magnetic atom, the energy along c less that along b is made of +0.298 from spin–orbit coupling in second variation with smearing, −0.009 from removing the smearing and +0.000 from the dipolar fields between the atoms (without a sample's shape). Half the change in each element's spin–orbit energy is Ni −0.105, Rh +0.406, Cu −0.003. That splits what two elements cause together equally between them, and would add up to the first part if second order were exact.", "Orbital moments are means over a site's atoms, projected on orthogonalised (Löwdin) atomic orbitals, in second variation, and positive where parallel to the atom's spin.", "The dipolar part is summed over the spin density of the run without spin–orbit coupling. It leaves out each atom's field on itself, taking an atom to be all the points that lie nearest to it.", "In its projected form, r²SCAN sees the spin density only along the direction that is being tested, so a tilt of the spins away from that direction has no exchange field. Symmetry lets the spins cant when they lie along some of these directions. The projected form leaves out the energy of that canting, which can exceed the whole anisotropy, and reverse its sign.", "The finest k-mesh has 3,000 points. The directions' energies are summed on it by tetrahedra, which have no smearing but converge more slowly with the k-mesh. The density, the spin and orbital moments and the elements' shares have a Gaussian smearing of 0.1 eV. The PAW data and the cutoff, of 528 eV, are the defaults of the DFT code.", "The remaining notes are on the crystal's structure and ground state.", "The ground state leaves out spin–orbit coupling, which is strong on Rh, and can change or remove the moments, and with them the order and any gap."]}, "run_times": {"this_property": ["r²SCAN single point (12 atoms, 375 k-points, spin-polarised): 25 s on 8 vCPUs (Intel Xeon).", "NumPy and SciPy, dipolar sum over the spin density: 4 s on 8 vCPUs (Intel Xeon).", "r²SCAN single point with force-theorem magnetic anisotropy, continued from the converged state (12 atoms, 375 k-points, 3,000-point k-mesh for the non-self-consistent bands, spin-polarised): 4.1 min on 8 vCPUs (Intel Xeon).", "Together these used 37 vCPU-minutes."]}}